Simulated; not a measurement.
{"series": "AlH(N(CH3)2)* → AlH* + N(CH3)2*, on the clean faces of conductors", "what_changes": "the face", "about": "These values are gathered from the members' own records, and the series may have further members that aren't given here. A pair of members is compared in the methods that have both. The methods disagree on it if two put it in opposite orders, each by more than any stated margin, and it's otherwise too close to tell if one is within that margin. Signs are counted likewise. A percentage is null where the mean size is within the margin. Agreement between methods doesn't show that they're right.", "quantities": [{"quantity": "the reaction's energy, in eV", "methods_and_checks": ["Plane-wave PAW DFT. rev-vdW-DF2 made the structures and vibrations, from starts that learned potentials proposed, and r²SCAN+rVV10, optB88-vdW and RPBE are single points on those structures. optB88-vdW is close kin to rev-vdW-DF2, so their agreement shows little, and RPBE has no dispersion, so it binds large fragments too weakly. A star marks what is adsorbed. Each fragment is alone in its cell on a clean face, where a film that grows is crowded and rough. Energies are electronic, with no zero-point energy unless they say so. Against 9 binding energies of H, O and small molecules on Ru, Rh and Ir, derived from measurements, the mean absolute error was 0.33 eV (29% of the mean size) in rev-vdW-DF2, 0.49 (43%) in r²SCAN+rVV10, 0.33 (29%) in optB88-vdW and 0.29 (25%) in RPBE. In rev-vdW-DF2, all of them were too strong. RPBE's error is mostly that of NH₃ and two alkanes, which it binds too weakly or not at all. In rev-vdW-DF2, 7 differences between them of over 0.2 eV (0.61 on average) were 25% off, and 100% had the right sign. So rev-vdW-DF2 missed our pass mark (0.2 eV and 25%, with differences under 50% off and 85% right in sign). Trends between faces are barely tested. No measured case had a halogen, a precursor or a large ligand, or was on Mo or a compound. In all 26 whole reactions that were checked against tabulated enthalpies (of metal halides, carbonyls and RuO₄), all four methods put the way from the gaseous precursor to the film too far uphill, by a mean 1.6 to 1.9 eV a molecule (47% to 57% of the mean size). Their spread doesn't show this error, and how it's shared among the steps is unknown."], "members": [{"member": "Al₃Sc(111)", "rev-vdW-DF2": 0.35, "r²SCAN+rVV10": 0.3, "optB88-vdW": 0.37, "RPBE": 0.37}, {"member": "Al₃Ta(110)", "rev-vdW-DF2": 0.52, "r²SCAN+rVV10": 0.68, "optB88-vdW": 0.52, "RPBE": 0.47}, {"member": "Al₃Ti(110)", "rev-vdW-DF2": 0.28, "r²SCAN+rVV10": 0.3, "optB88-vdW": 0.3, "RPBE": 0.28}, {"member": "CoAl(110)", "rev-vdW-DF2": 0.76, "r²SCAN+rVV10": 0.79, "optB88-vdW": 0.76, "RPBE": 1.28}, {"member": "D0₂₃-ZrAl₃(110)", "rev-vdW-DF2": -0.06, "r²SCAN+rVV10": -0.15, "optB88-vdW": -0.02, "RPBE": -0.12}, {"member": "IrAl(110)", "note": "AlH(N(CH3)2)* is 0.31 eV higher in rev-vdW-DF2 in the lowest pose found with no bond past the usual limit.", "rev-vdW-DF2": 0.85, "optB88-vdW": 0.82, "RPBE": 1.36}, {"member": "Mo(110)", "rev-vdW-DF2": -0.01, "r²SCAN+rVV10": 0.01, "optB88-vdW": 0.01, "RPBE": 0.08}, {"member": "NiAl(100)", "rev-vdW-DF2": -0.25, "r²SCAN+rVV10": -0.2, "optB88-vdW": -0.3, "RPBE": -0.48}, {"member": "NiAl(110)", "rev-vdW-DF2": 0.78, "r²SCAN+rVV10": 0.83, "optB88-vdW": 0.79, "RPBE": 0.83}, {"member": "Ni₂Al₃(10-11)", "rev-vdW-DF2": -0.21, "r²SCAN+rVV10": -0.19, "optB88-vdW": -0.21, "RPBE": -0.34}, {"member": "RhAl(110)", "rev-vdW-DF2": 0.75, "r²SCAN+rVV10": 0.83, "optB88-vdW": 0.71, "RPBE": 1.23}, {"member": "RuAl(100)", "rev-vdW-DF2": 0.7, "r²SCAN+rVV10": 0.91, "optB88-vdW": 0.69, "RPBE": 0.56}, {"member": "RuAl(110)", "rev-vdW-DF2": 0.7, "r²SCAN+rVV10": 0.77, "optB88-vdW": 0.76, "RPBE": 1.37}, {"member": "W(110)", "rev-vdW-DF2": 0.04, "r²SCAN+rVV10": 0.03, "optB88-vdW": 0.09, "RPBE": 0.11}, {"member": "γ-TiAl(110)", "rev-vdW-DF2": 0.22, "r²SCAN+rVV10": 0.26, "optB88-vdW": 0.23, "RPBE": 0.28}, {"member": "η₂-CuAl(001)", "rev-vdW-DF2": 0.31, "r²SCAN+rVV10": 0.5, "optB88-vdW": 0.3, "RPBE": 0.29}, {"member": "θ-CuAl₂(001)", "rev-vdW-DF2": 0.39, "r²SCAN+rVV10": 0.28, "optB88-vdW": 0.51, "RPBE": 0.39}, {"member": "θ-CuAl₂(101)", "rev-vdW-DF2": 0.22, "r²SCAN+rVV10": 0.12, "optB88-vdW": 0.29, "RPBE": 0.12}]}, {"quantity": "the barrier, as the rise from the reactants to the highest of them, the top and the products, in eV"}]}